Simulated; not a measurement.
{"formula": "BaTiO3", "space_group": "P4mm", "property": "relaxed structure and ground state", "method": {"name": "SCAN", "program": "VASP 6.6.1", "in_general": "The crystal is relaxed with density functional theory in VASP, a plane-wave PAW code, using SCAN, a meta-GGA functional, with spin. DFT starts from a learned potential's guess (PET-MAD or PET-OMat) where that lies near the starting structure, and from the starting structure too where the guess goes far. A few collinear magnetic orders are tried wherever a moment survives, and the relaxation keeps the starting symmetry unless such an order lowers it. All this is at 0 K, for perfectly ordered crystals, without zero-point energy, spin–orbit coupling, a Hubbard U or long-range dispersion forces. VASP gives the energies, forces and stresses, and our own optimiser moves the atoms and the cell, with the stress corrected for the finite cutoff."}, "structure": {"cell": {"a": 3.966, "c": 4.118}, "sites": [["Ba", "1a", 0, 0, 0], ["Ti", "1b", 0.5, 0.5, 0.4832], ["O", "1b", 0.5, 0.5, 0.0423], ["O", "2c", 0.5, 0, 0.5253]], "relaxed_in": "SCAN", "starting_structure": "a measured one from the Crystallography Open Database", "before_relaxation": {"space_group": "P4mm", "cell": {"a": 3.99, "c": 4.023}, "sites": [["Ba", "1a", 0, 0, 0], ["Ti", "1b", 0.5, 0.5, 0.478], ["O", "1b", 0.5, 0.5, 0.021], ["O", "2c", 0.5, 0, 0.512]]}}, "values": {"volume_Å3_per_atom": 12.96, "density_g_per_cm3": 5.98, "formation_energy_eV_per_atom": -3.45, "band_gap_eV": 2.24, "least_direct_gap_eV": 2.73, "magnetic_order": "none"}, "measured": ["Measured at 298 K: a = 3.990 Å and c = 4.023 Å (Aimi et al., Journal of the Ceramic Society of Japan, 2020; COD 1559964). The relaxed volume is 1.1% larger. In the measured cell, the relaxed fractional coordinates put every atom within 0.05 Å of its measured place."], "notes_on_the_results": {"notes": ["Relaxed BaTiO₃: space group P4mm, 5 atoms in the primitive cell, 12.96 Å³ per atom, 5.98 g/cm³", "Neighbours: Ba has 12 O (4 at 2.78, 4 at 2.81 and 4 at 2.93 Å) [BaO₁₂ cuboctahedron]. Ti has 6 O (1 at 1.82, 4 at 1.99 and 1 at 2.30 Å) [TiO₆ octahedron, uneven bonds, angles 85 to 95°]. O1 has 2 Ti at 1.82 and 2.30 Å (180° apart) and 4 Ba at 2.81 Å. O2 has 2 Ti at 1.99 Å (170° apart) and 4 Ba (2 at 2.78 and 2 at 2.93 Å). The shortest Ba–Ti distance is 3.44 Å, Ba–Ba 3.97 Å and Ti–Ti 3.97 Å.", "Formation energy: −3.450 eV per atom, from bcc Ba (space group Im-3m), ω-Ti (space group P6/mmm, ferrimagnetic in SCAN, unlike the real metal; SCAN puts this form 27 meV per atom lower than hcp Ti) and O₂ molecules.", "Magnetism: no moments survive from a start with parallel spins.", "Band gap (SCAN): 2.24 eV, indirect, from A to Γ. The least direct gap is 2.73 eV, at Γ."]}, "run_times": {"this_calculation": ["VASP, SCAN single point, 2 runs (5 atoms): 55 s (5×5×5 k-mesh, spin-polarised, light settings) and 60 s (288 k-points) on 4 vCPUs (AMD EPYC).", "The learned potential PET-OMat, finite-difference Hessian to precondition DFT's relaxation (5 atoms): 9 s on 4 vCPUs (AMD EPYC).", "VASP, SCAN relaxation (5 atoms, 5×5×5 k-mesh, 3 steps): 1.7 min on 4 vCPUs (AMD EPYC).", "VASP, SCAN single point with band energies (5 atoms, 128 k-points, bands at 96 k-points): 2.4 min on 4 vCPUs (AMD EPYC).", "Together these used 25 vCPU-minutes."]}}